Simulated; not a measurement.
{"formula": "Sr3GaSb3", "space_group": "P2_1/c", "property": "spin–orbit splittings at the band edges", "method": {"name": "r²SCAN with spin–orbit coupling", "program": "dft", "known_error": "In our tests on 11 semiconductors with no atom heavier than tellurium, r²SCAN's split-off energies were typically 5% under the measured ones (in Carrier and Wei, arXiv:cond-mat/0403409), while its gaps are usually too narrow, and its spin splittings have had only one test against measurement (Sakano et al., arXiv:1205.3005)."}, "notes": ["The bands, and so the gap, were made self-consistent with spin–orbit coupling, with no atom moved.", "The crystal has an inversion, which with time reversal keeps every level twofold, so no band's spins are split.", "Coordinates of k are in the reciprocal axes of the conventional cell.", "The remaining notes are on the crystal's structure and ground state.", "Without spin–orbit coupling, a narrow gap in r²SCAN+rVV10 of a compound of Sb, Te, Hg or Tl can be too wide as well as too narrow.", "With spin–orbit coupling a gap in r²SCAN+rVV10 is usually too narrow, so it needn't be nearer the real one than the gap without."], "caution": "The crystal's structure or ground state is in some doubt; see the notes after the results.", "structure": {"cell": {"a": 11.739, "b": 14.505, "c": 13.486, "beta": 124.99}, "sites": [["Sr", "4e", 0.079, 0.0674, 0.1644], ["Sr", "4e", 0.1366, 0.7496, 0.6588], ["Sr", "4e", 0.139, 0.0711, 0.6817], ["Sr", "4e", 0.3517, 0.5756, 0.0242], ["Sr", "4e", 0.381, 0.5953, 0.5382], ["Sr", "4e", 0.4029, 0.2174, 0.5906], ["Ga", "4e", 0.1289, 0.2451, 0.3215], ["Ga", "4e", 0.3717, 0.0909, 0.1885], ["Sb", "4e", 0.1101, 0.7414, 0.8996], ["Sb", "4e", 0.1147, 0.0905, 0.426], ["Sb", "4e", 0.1547, 0.0994, 0.9492], ["Sb", "4e", 0.3513, 0.5673, 0.7747], ["Sb", "4e", 0.3659, 0.2377, 0.3197], ["Sb", "4e", 0.3913, 0.5931, 0.2959]], "relaxed_in": "r²SCAN+rVV10", "starting_structure": "a measured one from the Crystallography Open Database"}, "values": {"r²SCAN_gap_without_the_coupling_eV": 0.57, "r²SCAN_gap_with_the_coupling_eV": 0.4, "valence_top_at": "Γ", "conduction_bottom_at": "near k = (0, 0.42, 0)", "valence_spin_splitting_meV": 0, "valence_spin_splitting_coefficient_α_eV_Å": 0, "conduction_spin_splitting_meV": 0, "conduction_spin_splitting_coefficient_α_eV_Å": 0}, "ground_state": {"method": "r²SCAN+rVV10", "program": "dft", "energy_above_hull_meV_per_atom": 0, "magnetic_order": "none"}, "notes_on_the_results": {"notes": ["Without the coupling, the valence edge at Γ has three levels within 107 meV. With it, the second pair of levels there lies 66 meV lower than the first, and the third 657 meV lower. The closest fit to one threefold level has a split-off energy of 619 meV. That doesn't count as a value, since without the coupling another level lies 553 meV lower, and the coupling here may be strong enough to mingle the two.", "Without the coupling, the conduction edge isn't a threefold level that lies clear of the other bands, so it gets no split-off energy.", "The remaining notes are on the crystal's structure and ground state.", "The ground state's band edges weren't searched for again with spin–orbit coupling, so its gap with that may be too wide."]}, "run_times": {"this_property": ["r²SCAN single point, 2 runs (56 atoms): 17 s (6 k-points) and 42 s (24 k-points) on 16 vCPUs (AMD EPYC).", "r²SCAN single point with band energies, 3 runs (56 atoms, 16 k-points): from 51 s (bands at 11 k-points) to 2.1 min (bands at 54 k-points) on 16 vCPUs (AMD EPYC), summing to 3.9 min.", "r²SCAN+SOC single point with band energies (56 atoms, 8 k-points, with a search for the band edges over many further k-points): 2.8 min on 16 vCPUs (AMD EPYC).", "Together these used 2.1 vCPU-hours."]}}